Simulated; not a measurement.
{"formula": "Hg2CdO2(SeO4)", "space_group": "P-1", "property": "large polarons", "method": {"name": "r²SCAN, by Fröhlich's model and Feynman's solution of it, from the band masses, the Born charges and the vibrations at Γ", "program": "dft", "known_error": "In our tests on six simple semiconductors and halides, the electrons' coupling lay within 20% of the value that follows from measurements in five (listed by Devreese, arXiv:cond-mat/0004497) and was half of it in CuCl (whose measured phonon we took from memory), and holes, edges of d or f bands and compounds of Pb, Bi or Po weren't tested."}, "notes": ["Spin–orbit coupling is left out. Where an edge is made of the levels of Hg or Se, other than s levels, it can change that carrier's mass severalfold, and the other values change with the mass.", "Masses are in electron masses, at the polar phonons' energy from each band edge, and α is the Fröhlich coupling. The model leaves out short-range forces, which can trap a carrier whatever its α.", "Here k is in the reciprocal vectors of the cell that is given.", "The remaining notes are on the crystal's structure and ground state.", "The gap of an oxide of Zn, Cd, In or tetravalent Sn in r²SCAN is often half the real one."], "caution": "Some of these results are doubtful; see the notes after them.", "values": {"electron_frohlich_coupling": 2.09, "electron_polaron_binding_meV": 70, "electron_polaron_mass_m_e": 0.61, "hole_frohlich_coupling": 5.25, "hole_polaron_binding_meV": 185, "hole_polaron_mass_m_e": null, "mean_longitudinal_polar_phonon_meV": 33}, "structure": {"cell": {"a": 6.917, "b": 7.197, "c": 7.535, "alpha": 74.8, "beta": 68.01, "gamma": 64.23}, "sites": [["Hg", "2i", 0.1555, 0.3569, 0.2951], ["Hg", "2i", 0.3421, 0.6407, 0.7048], ["Cd", "2i", 0.3336, 0.1364, 0.7119], ["Se", "2i", 0.2026, 0.8683, 0.185], ["O", "2i", 0.0595, 0.0735, 0.6707], ["O", "2i", 0.1505, 0.4784, 0.7403], ["O", "2i", 0.2249, 0.081, 0.0437], ["O", "2i", 0.2746, 0.6776, 0.0651], ["O", "2i", 0.3644, 0.793, 0.3261], ["O", "2i", 0.4493, 0.1989, 0.3628]], "relaxed_in": "r²SCAN", "starting_structure": "a measured one from the Crystallography Open Database"}, "ground_state": {"method": "r²SCAN", "program": "dft", "energy_above_hull_meV_per_atom": 0, "magnetic_order": "none"}, "notes_on_the_results": {"notes": ["ε∞ is 3.93 and ε₀ is 9.09, and 1/ε∞ − 1/ε₀, as a mean over directions, is 0.145. The longitudinal polar modes that screen most lie between 12 and 109 meV. One mean stands for them only roughly.", "Electrons, at Γ: the conductivity mass is 0.40, and α uses ⟨√m⟩² = 0.41. Summed over the polar modes, α is 2.09, and with a mean phonon of 32 meV the length √(ħ/2mω) is 16.8 Å. The polaron is bound by 69.8 meV, and its mass is 0.61.", "Holes, at the zone-boundary point k = (0, 0, 0.5): the conductivity mass is 2.3, and α uses ⟨√m⟩² = 2.6. Summed over the polar modes, α is 5.25, and with a mean phonon of 32 meV the length √(ħ/2mω) is 6.7 Å. The polaron is bound by 185 meV, and its mass is 14. With the band's anisotropy, the coupling is taken to add to the polaron's mass as α = 5.85 would in a round band. By direction and band, the masses run from about 1.4 to 6.9 or more, so one mass stands for them only roughly. The polaron's mass counts as no value, since at so strong a coupling it rises steeply with any error in α, and the carrier may trap itself."]}, "run_times": {"this_property": ["r²SCAN DFPT Γ-point phonons, permittivity and Born charges with their ground state (20 atoms, 60 k-points, further k-points of its own for the field's response): 2.5 min on 16 vCPUs (AMD EPYC).", "r²SCAN single point with band energies, 2 runs (20 atoms, 36 k-points, bands at 189 k-points): 12 to 15 s each on 16 vCPUs (AMD EPYC).", "Together these used 47 vCPU-minutes."]}}